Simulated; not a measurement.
{"formula": "Ce4As3", "space_group": "I-43d", "property": "shifts of the vibrations at Γ with pressure", "method": {"name": "harmonic modes at Γ, from force constants by displacements in r²SCAN+rVV10, in cells with 2% less and more volume, with the shape and atoms relaxed, in the same magnetic order", "program": "The DFT code, with our own scripts for the modes and their slopes", "known_error": "In our only test on a metal, Sb, the slope was nearly twice the measured one, while in 14 insulators without moments, half of 62 measured slopes, all under 10 cm⁻¹ per GPa, were met within 0.4."}, "notes": ["A Grüneisen parameter is −d ln ν/d ln V, and a slope is that times the frequency over the bulk modulus, both at zero pressure and 0 K.", "In our tests, two codes' Grüneisen parameters differed by up to 0.15 for lines above 170 cm⁻¹, and mostly by up to 0.4 for those from 90 to 150, and none under 90 was compared. For a line near 90 cm⁻¹ that pressure softens fast, they were −5.9 and −4.4.", "In our tests on 20 non-magnetic metals in r²SCAN, 1.5 times the k-points along each axis changed the highest line's Grüneisen parameter by 3% or less in 18, and by 10 and 14% in the other two.", "The k-points can move a metal's low modes far: in our tests a denser mesh raised one by half in one metal, and made a large imaginary one real in another.", "The remaining notes are on the crystal's structure and ground state.", "r²SCAN leaves the 4f electron of trivalent Ce at the Fermi level, which can make an insulator a metal. A partly filled 4f shell has several states in r²SCAN, and a calculation can end in one that is up to 0.1 eV per atom above the lowest.", "r²SCAN+rVV10 can give a metal moments that are too large, or that the real one lacks, and can choose the wrong order."], "caution": "Some of these results are doubtful; see the notes after them.", "structure": {"cell": {"a": 9.064}, "sites": [["Ce", "16c", 0.0688, 0.0688, 0.0688], ["As", "12a", 0.375, 0, 0.25]], "relaxed_in": "r²SCAN+rVV10", "starting_structure": "a calculated one from the Materials Project"}, "values": {"highest_mode_slope_cm-1_per_GPa": 4.0, "highest_mode_gruneisen_parameter": 1.49, "least_gruneisen_parameter_of_modes_from_50_cm-1": 0.2, "modes": [{"frequency_cm-1": 73, "symmetry": "T1", "allowed_in": "neither Raman nor infrared", "gruneisen_parameter": 1.2, "slope_cm-1_per_GPa": 1.4, "kinetic_energy_and_motion": "Ce 87%"}, {"frequency_cm-1": 73, "symmetry": "T2", "allowed_in": "Raman and infrared", "gruneisen_parameter": 1.6, "slope_cm-1_per_GPa": 1.8, "kinetic_energy_and_motion": "Ce 87%"}, {"frequency_cm-1": 78, "symmetry": "T1", "allowed_in": "neither Raman nor infrared", "gruneisen_parameter": 0.3, "slope_cm-1_per_GPa": 0.4, "kinetic_energy_and_motion": "Ce 81%, As 19%"}, {"frequency_cm-1": 99, "symmetry": "A2", "allowed_in": "neither Raman nor infrared", "gruneisen_parameter": 0.2, "slope_cm-1_per_GPa": 0.3, "kinetic_energy_and_motion": "Ce 56%, As 44%"}, {"frequency_cm-1": 100, "symmetry": "A1", "allowed_in": "Raman", "gruneisen_parameter": 1.5, "slope_cm-1_per_GPa": 2.4, "kinetic_energy_and_motion": "Ce 100%"}, {"frequency_cm-1": 103, "symmetry": "E", "allowed_in": "Raman", "gruneisen_parameter": 1.5, "slope_cm-1_per_GPa": 2.4, "kinetic_energy_and_motion": "As 75%, Ce 25%"}, {"frequency_cm-1": 104, "symmetry": "T2", "allowed_in": "Raman and infrared", "gruneisen_parameter": 1.2, "slope_cm-1_per_GPa": 2.0, "kinetic_energy_and_motion": "Ce 93%"}, {"frequency_cm-1": 107, "symmetry": "E", "allowed_in": "Raman", "gruneisen_parameter": 0.6, "slope_cm-1_per_GPa": 1.0, "kinetic_energy_and_motion": "Ce 99%"}, {"frequency_cm-1": 119, "symmetry": "T2", "allowed_in": "Raman and infrared", "gruneisen_parameter": 2.1, "slope_cm-1_per_GPa": 3.9, "kinetic_energy_and_motion": "As 88%; stretches Ce–As"}, {"frequency_cm-1": 124, "symmetry": "T1", "allowed_in": "neither Raman nor infrared", "gruneisen_parameter": 0.9, "slope_cm-1_per_GPa": 1.8, "kinetic_energy_and_motion": "Ce 93%"}, {"frequency_cm-1": 125, "symmetry": "E", "allowed_in": "Raman", "gruneisen_parameter": 1.8, "slope_cm-1_per_GPa": 3.5, "kinetic_energy_and_motion": "Ce 75%, As 25%; stretches Ce–As"}, {"frequency_cm-1": 133, "symmetry": "A2", "allowed_in": "neither Raman nor infrared", "gruneisen_parameter": 2.7, "slope_cm-1_per_GPa": 5.7, "kinetic_energy_and_motion": "As 56%, Ce 44%; stretches Ce–As"}, {"frequency_cm-1": 171, "symmetry": "T2", "allowed_in": "Raman and infrared", "gruneisen_parameter": 1.31, "slope_cm-1_per_GPa": 3.5, "kinetic_energy_and_motion": "As 80%, Ce 20%; stretches Ce–As"}, {"frequency_cm-1": 172, "symmetry": "T2", "allowed_in": "Raman and infrared", "gruneisen_parameter": 1.26, "slope_cm-1_per_GPa": 3.4, "kinetic_energy_and_motion": "As 83%, Ce 17%; stretches Ce–As"}, {"frequency_cm-1": 173, "symmetry": "T1", "allowed_in": "neither Raman nor infrared", "gruneisen_parameter": 1.31, "slope_cm-1_per_GPa": 3.6, "kinetic_energy_and_motion": "As 82%, Ce 18%; stretches Ce–As"}, {"frequency_cm-1": 173, "symmetry": "T1", "allowed_in": "neither Raman nor infrared", "gruneisen_parameter": 1.49, "slope_cm-1_per_GPa": 4.0, "kinetic_energy_and_motion": "As 80%, Ce 20%; stretches Ce–As"}], "bulk_modulus_GPa": 64}, "ground_state": {"method": "r²SCAN+rVV10", "program": "dft", "energy_above_hull_meV_per_atom": 19, "magnetic_order": "ferromagnetic", "kind_of_order_is_decided_in_this_method": false}, "notes_on_the_results": {"notes": ["If it's really a metal, free electrons largely hide the infrared lines.", "Its harmonic spectrum, by frozen waves, isn't settled, since shifts of the atoms by about 0.003 Å changed the energy or the moments by more than harmonic forces allow. So its stability isn't known, and the same may have spoilt the numbers here.", "The remaining notes are on the crystal's structure and ground state.", "The magnetic order is undecided, since the states that were compared may fill their orbitals differently."]}, "run_times": {"this_property": ["r²SCAN+rVV10 relaxation in a fixed cell, 3 runs (14 atoms, 7×7×7 k-mesh, spin-polarised): from 4.5 min (1 step) to 11 min (3 steps) on 16 vCPUs (AMD EPYC), summing to 24 min.", "r²SCAN+rVV10 relaxation in a fixed cell, with its SCF unconverged (14 atoms, 7×7×7 k-mesh, spin-polarised): 3.2 min on 16 vCPUs (AMD EPYC).", "r²SCAN+rVV10 finite-difference Γ-point phonons with their ground state, 3 runs (14 atoms, 7×7×7 k-mesh, spin-polarised): 54 to 57 min each on 16 vCPUs (Intel Xeon), summing to 2.8 h.", "Together these used 52 vCPU-hours."]}}